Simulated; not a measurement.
{"series": "on several surfaces: first SnCl₄ binds at X–H and loses Cl as HCl; then H₂O replaces the grafted group's Cl with OH, releasing HCl (three times); and in this step the grafted group loses OH as H₂O to another X–H", "what_changes": "the surface", "about": "These values are gathered from the members' own records, and the series may have further members that aren't given here. A pair of members is compared in the methods that have both. The methods disagree on it if two put it in opposite orders, each by more than any stated margin, and it's otherwise too close to tell if one is within that margin. Signs are counted likewise. A percentage is null where the mean size is within the margin. Agreement between methods doesn't show that they're right.", "quantities": [{"quantity": "the barrier from the lowest earlier minimum on the surface to the saddle, in eV", "methods_and_checks": [{"for": ["amorphous SiO₂ with 4.1 OH per nm²"], "about": "Plane-wave PAW DFT on slabs in VASP 6.6.1, with no zero-point terms. A learned potential proposed the structures, r²SCAN+rVV10 converged them, and any other method is a single point on those. This sort of step hasn't been checked against measurements. Where 17 of our saddles' energies from the gas were set against experiments, mostly for small molecules on silicon and metals, r²SCAN+rVV10 was off by 0.38 eV on average (70% of their mean size), and too low in 16. On the same structures the error was 0.30 eV (55%) in rev-vdW-DF2, 0.28 eV (51%) in RPBE. These checks, and any counts of repeated searches, are from calculations in our DFT code, another code. On our DFT code's structures for 81 cases, VASP's barriers and energies differed from that code's by a mean 0.016 eV in r²SCAN+rVV10 (1.4% of their mean size), by 0.009 eV or less in HSE06-D3(BJ) and RPBE (under 1%), and by 0.031 eV in rev-vdW-DF2 (3%). In the 38 quickest of 64 cases that were repeated whole, r²SCAN+rVV10's values differed by a median 0.013 eV (1%). But three of those searches ended with another path or site, and had values up to fourfold, or 1.5 eV, apart. RPBE has no dispersion term, so can put a state that dispersion binds, as it does a large adsorbed molecule, far too high. The methods' agreement is therefore also counted without it. A value “on a cluster” is a hybrid's on the slab, corrected to the named method on a cluster that is cut from it, and so isn't independent of that hybrid's."}, {"for": ["hydroxylated monoclinic HfO₂(-111), with 2.3 terminal OH and 2.3 bridging OH per nm²", "hydroxylated α-Al₂O₃(0001), with 15.3 bridging OH per nm²"], "about": "Plane-wave PAW DFT on slabs in VASP 6.6.1, with no zero-point terms. A learned potential proposed the structures, r²SCAN+rVV10 converged them, and any other method is a single point on those. This sort of step hasn't been checked against measurements. Where 17 of our saddles' energies from the gas were set against experiments, mostly for small molecules on silicon and metals, r²SCAN+rVV10 was off by 0.38 eV on average (70% of their mean size), and too low in 16. On the same structures the error was 0.30 eV (55%) in rev-vdW-DF2, 0.28 eV (51%) in RPBE. These checks, and any counts of repeated searches, are from calculations in our DFT code, another code. On our DFT code's structures for 81 cases, VASP's barriers and energies differed from that code's by a mean 0.016 eV in r²SCAN+rVV10 (1.4% of their mean size), by 0.009 eV or less in HSE06-D3(BJ) and RPBE (under 1%), and by 0.031 eV in rev-vdW-DF2 (3%). In the 38 quickest of 64 cases that were repeated whole, r²SCAN+rVV10's values differed by a median 0.013 eV (1%). But three of those searches ended with another path or site, and had values up to fourfold, or 1.5 eV, apart. RPBE has no dispersion term, so can put a state that dispersion binds, as it does a large adsorbed molecule, far too high. The methods' agreement is therefore also counted without it."}], "members": [{"member": "amorphous SiO₂ with 4.1 OH per nm²", "note": "Its first exchange was kept to paired silanols, and so may be at another site than that exchange's own record has. It lies at whichever site of one amorphous patch its own search chose, so a difference from another member can be that of their sites.", "r²SCAN+rVV10": 0.34, "CCSD(T) on a cluster": 0.47, "HSE06-D3(BJ)": 0.36, "rev-vdW-DF2": 0.24, "RPBE": 0.21, "ωB97M-V on a cluster": 0.49}, {"member": "hydroxylated monoclinic HfO₂(-111), with 2.3 terminal OH and 2.3 bridging OH per nm²", "note": "Its own record lists a doubt. Its largest rise ends at a product far above its lowest.", "r²SCAN+rVV10": 1.33, "HSE06-D3(BJ)": 1.32, "rev-vdW-DF2": 1.18, "RPBE": 1.06}, {"member": "hydroxylated α-Al₂O₃(0001), with 15.3 bridging OH per nm²", "note": "Its own record lists a doubt. Its path starts with a bond already parted, so its barrier may be only a later part's. Its largest rise ends at a product far above its lowest.", "r²SCAN+rVV10": 0.6, "HSE06-D3(BJ)": 0.62, "rev-vdW-DF2": 0.54, "RPBE": 0.59}], "agreement": {"margin": 0.03, "all methods but CCSD(T) on a cluster and RPBE and ωB97M-V on a cluster": {"on_each_member's_sign": {"agree": 3, "disagree": 0}, "on_each_pair's_order": {"agree": 3, "disagree": 0}}, "all methods": {"on_each_member's_sign": {"agree": 3, "disagree": 0}, "on_each_pair's_order": {"agree": 3, "disagree": 0}}, "HSE06-D3(BJ) against r²SCAN+rVV10": {"on_each_member's_sign": {"agree": 3, "disagree": 0}, "on_each_pair's_order": {"agree": 3, "disagree": 0}, "mean_difference": 0.01, "mean_absolute_difference_as_percent_of_the_mean_size": 2.2, "mean_absolute_difference_in_changes_between_members_as_percent_of_their_mean_size": 3.0}, "rev-vdW-DF2 against r²SCAN+rVV10": {"on_each_member's_sign": {"agree": 3, "disagree": 0}, "on_each_pair's_order": {"agree": 3, "disagree": 0}, "mean_difference": -0.103, "mean_absolute_difference_as_percent_of_the_mean_size": 13.7, "mean_absolute_difference_in_changes_between_members_as_percent_of_their_mean_size": 9.1}, "RPBE against r²SCAN+rVV10": {"on_each_member's_sign": {"agree": 3, "disagree": 0}, "on_each_pair's_order": {"agree": 3, "disagree": 0}, "mean_difference": -0.137, "mean_absolute_difference_as_percent_of_the_mean_size": 18.1, "mean_absolute_difference_in_changes_between_members_as_percent_of_their_mean_size": 26.3}}}, {"quantity": "the largest rise on the whole way from the reactants to the products, any desorption included, in eV", "methods_and_checks": [{"for": ["amorphous SiO₂ with 4.1 OH per nm²"], "about": "Plane-wave PAW DFT on slabs in VASP 6.6.1, with no zero-point terms. A learned potential proposed the structures, r²SCAN+rVV10 converged them, and any other method is a single point on those. This sort of step hasn't been checked against measurements. Where 17 of our saddles' energies from the gas were set against experiments, mostly for small molecules on silicon and metals, r²SCAN+rVV10 was off by 0.38 eV on average (70% of their mean size), and too low in 16. On the same structures the error was 0.30 eV (55%) in rev-vdW-DF2, 0.28 eV (51%) in RPBE. These checks, and any counts of repeated searches, are from calculations in our DFT code, another code. On our DFT code's structures for 81 cases, VASP's barriers and energies differed from that code's by a mean 0.016 eV in r²SCAN+rVV10 (1.4% of their mean size), by 0.009 eV or less in HSE06-D3(BJ) and RPBE (under 1%), and by 0.031 eV in rev-vdW-DF2 (3%). In the 38 quickest of 64 cases that were repeated whole, r²SCAN+rVV10's values differed by a median 0.013 eV (1%). But three of those searches ended with another path or site, and had values up to fourfold, or 1.5 eV, apart. RPBE has no dispersion term, so can put a state that dispersion binds, as it does a large adsorbed molecule, far too high. The methods' agreement is therefore also counted without it. A value “on a cluster” is a hybrid's on the slab, corrected to the named method on a cluster that is cut from it, and so isn't independent of that hybrid's."}, {"for": ["hydroxylated monoclinic HfO₂(-111), with 2.3 terminal OH and 2.3 bridging OH per nm²", "hydroxylated α-Al₂O₃(0001), with 15.3 bridging OH per nm²"], "about": "Plane-wave PAW DFT on slabs in VASP 6.6.1, with no zero-point terms. A learned potential proposed the structures, r²SCAN+rVV10 converged them, and any other method is a single point on those. This sort of step hasn't been checked against measurements. Where 17 of our saddles' energies from the gas were set against experiments, mostly for small molecules on silicon and metals, r²SCAN+rVV10 was off by 0.38 eV on average (70% of their mean size), and too low in 16. On the same structures the error was 0.30 eV (55%) in rev-vdW-DF2, 0.28 eV (51%) in RPBE. These checks, and any counts of repeated searches, are from calculations in our DFT code, another code. On our DFT code's structures for 81 cases, VASP's barriers and energies differed from that code's by a mean 0.016 eV in r²SCAN+rVV10 (1.4% of their mean size), by 0.009 eV or less in HSE06-D3(BJ) and RPBE (under 1%), and by 0.031 eV in rev-vdW-DF2 (3%). In the 38 quickest of 64 cases that were repeated whole, r²SCAN+rVV10's values differed by a median 0.013 eV (1%). But three of those searches ended with another path or site, and had values up to fourfold, or 1.5 eV, apart. RPBE has no dispersion term, so can put a state that dispersion binds, as it does a large adsorbed molecule, far too high. The methods' agreement is therefore also counted without it."}], "members": [{"member": "amorphous SiO₂ with 4.1 OH per nm²", "note": "Its first exchange was kept to paired silanols, and so may be at another site than that exchange's own record has. It lies at whichever site of one amorphous patch its own search chose, so a difference from another member can be that of their sites.", "r²SCAN+rVV10": 0.92, "CCSD(T) on a cluster": 0.79, "HSE06-D3(BJ)": 0.79, "rev-vdW-DF2": 0.78, "RPBE": 0.44, "ωB97M-V on a cluster": 0.83}, {"member": "hydroxylated monoclinic HfO₂(-111), with 2.3 terminal OH and 2.3 bridging OH per nm²", "note": "Its own record lists a doubt. Its largest rise ends at a product far above its lowest.", "r²SCAN+rVV10": 2.96, "HSE06-D3(BJ)": 2.8, "rev-vdW-DF2": 2.6, "RPBE": 1.89}, {"member": "hydroxylated α-Al₂O₃(0001), with 15.3 bridging OH per nm²", "note": "Its own record lists a doubt. Its path starts with a bond already parted, so its barrier may be only a later part's. Its largest rise ends at a product far above its lowest.", "r²SCAN+rVV10": 1.56, "HSE06-D3(BJ)": 1.41, "rev-vdW-DF2": 1.37, "RPBE": 0.83}], "agreement": {"margin": 0.03, "all methods but CCSD(T) on a cluster and RPBE and ωB97M-V on a cluster": {"on_each_member's_sign": {"agree": 3, "disagree": 0}, "on_each_pair's_order": {"agree": 3, "disagree": 0}}, "all methods": {"on_each_member's_sign": {"agree": 3, "disagree": 0}, "on_each_pair's_order": {"agree": 3, "disagree": 0}}, "HSE06-D3(BJ) against r²SCAN+rVV10": {"on_each_member's_sign": {"agree": 3, "disagree": 0}, "on_each_pair's_order": {"agree": 3, "disagree": 0}, "mean_difference": -0.147, "mean_absolute_difference_as_percent_of_the_mean_size": 8.1, "mean_absolute_difference_in_changes_between_members_as_percent_of_their_mean_size": 1.5}, "rev-vdW-DF2 against r²SCAN+rVV10": {"on_each_member's_sign": {"agree": 3, "disagree": 0}, "on_each_pair's_order": {"agree": 3, "disagree": 0}, "mean_difference": -0.23, "mean_absolute_difference_as_percent_of_the_mean_size": 12.7, "mean_absolute_difference_in_changes_between_members_as_percent_of_their_mean_size": 10.8}, "RPBE against r²SCAN+rVV10": {"on_each_member's_sign": {"agree": 3, "disagree": 0}, "on_each_pair's_order": {"agree": 3, "disagree": 0}, "mean_difference": -0.76, "mean_absolute_difference_as_percent_of_the_mean_size": 41.9, "mean_absolute_difference_in_changes_between_members_as_percent_of_their_mean_size": 28.9}}}, {"quantity": "the reaction energy, in eV", "methods_and_checks": [{"for": ["amorphous SiO₂ with 4.1 OH per nm²"], "about": "Plane-wave PAW DFT on slabs in VASP 6.6.1, with no zero-point terms. A learned potential proposed the structures, r²SCAN+rVV10 converged them, and any other method is a single point on those. This sort of step hasn't been checked against measurements. Where 17 of our saddles' energies from the gas were set against experiments, mostly for small molecules on silicon and metals, r²SCAN+rVV10 was off by 0.38 eV on average (70% of their mean size), and too low in 16. On the same structures the error was 0.30 eV (55%) in rev-vdW-DF2, 0.28 eV (51%) in RPBE. These checks, and any counts of repeated searches, are from calculations in our DFT code, another code. On our DFT code's structures for 81 cases, VASP's barriers and energies differed from that code's by a mean 0.016 eV in r²SCAN+rVV10 (1.4% of their mean size), by 0.009 eV or less in HSE06-D3(BJ) and RPBE (under 1%), and by 0.031 eV in rev-vdW-DF2 (3%). In the 38 quickest of 64 cases that were repeated whole, r²SCAN+rVV10's values differed by a median 0.013 eV (1%). But three of those searches ended with another path or site, and had values up to fourfold, or 1.5 eV, apart. RPBE has no dispersion term, so can put a state that dispersion binds, as it does a large adsorbed molecule, far too high. The methods' agreement is therefore also counted without it. A value “on a cluster” is a hybrid's on the slab, corrected to the named method on a cluster that is cut from it, and so isn't independent of that hybrid's."}, {"for": ["hydroxylated monoclinic HfO₂(-111), with 2.3 terminal OH and 2.3 bridging OH per nm²", "hydroxylated α-Al₂O₃(0001), with 15.3 bridging OH per nm²"], "about": "Plane-wave PAW DFT on slabs in VASP 6.6.1, with no zero-point terms. A learned potential proposed the structures, r²SCAN+rVV10 converged them, and any other method is a single point on those. This sort of step hasn't been checked against measurements. Where 17 of our saddles' energies from the gas were set against experiments, mostly for small molecules on silicon and metals, r²SCAN+rVV10 was off by 0.38 eV on average (70% of their mean size), and too low in 16. On the same structures the error was 0.30 eV (55%) in rev-vdW-DF2, 0.28 eV (51%) in RPBE. These checks, and any counts of repeated searches, are from calculations in our DFT code, another code. On our DFT code's structures for 81 cases, VASP's barriers and energies differed from that code's by a mean 0.016 eV in r²SCAN+rVV10 (1.4% of their mean size), by 0.009 eV or less in HSE06-D3(BJ) and RPBE (under 1%), and by 0.031 eV in rev-vdW-DF2 (3%). In the 38 quickest of 64 cases that were repeated whole, r²SCAN+rVV10's values differed by a median 0.013 eV (1%). But three of those searches ended with another path or site, and had values up to fourfold, or 1.5 eV, apart. RPBE has no dispersion term, so can put a state that dispersion binds, as it does a large adsorbed molecule, far too high. The methods' agreement is therefore also counted without it."}], "members": [{"member": "amorphous SiO₂ with 4.1 OH per nm²", "note": "Its first exchange was kept to paired silanols, and so may be at another site than that exchange's own record has. It lies at whichever site of one amorphous patch its own search chose, so a difference from another member can be that of their sites.", "r²SCAN+rVV10": 0.58, "CCSD(T) on a cluster": 0.44, "HSE06-D3(BJ)": 0.42, "rev-vdW-DF2": 0.41, "RPBE": 0.01, "ωB97M-V on a cluster": 0.51}, {"member": "hydroxylated monoclinic HfO₂(-111), with 2.3 terminal OH and 2.3 bridging OH per nm²", "note": "Its own record lists a doubt. Its largest rise ends at a product far above its lowest.", "r²SCAN+rVV10": 2.19, "HSE06-D3(BJ)": 2.08, "rev-vdW-DF2": 1.88, "RPBE": 1.22}, {"member": "hydroxylated α-Al₂O₃(0001), with 15.3 bridging OH per nm²", "note": "Its own record lists a doubt. Its path starts with a bond already parted, so its barrier may be only a later part's. Its largest rise ends at a product far above its lowest.", "r²SCAN+rVV10": 1.01, "HSE06-D3(BJ)": 0.9, "rev-vdW-DF2": 0.96, "RPBE": 0.67}], "agreement": {"margin": 0.03, "all methods but CCSD(T) on a cluster and RPBE and ωB97M-V on a cluster": {"on_each_member's_sign": {"agree": 3, "disagree": 0}, "on_each_pair's_order": {"agree": 3, "disagree": 0}}, "all methods": {"on_each_member's_sign": {"agree": 2, "disagree": 0, "too_close_to_tell": 1}, "on_each_pair's_order": {"agree": 3, "disagree": 0}}, "HSE06-D3(BJ) against r²SCAN+rVV10": {"on_each_member's_sign": {"agree": 3, "disagree": 0}, "on_each_pair's_order": {"agree": 3, "disagree": 0}, "mean_difference": -0.127, "mean_absolute_difference_as_percent_of_the_mean_size": 10.1, "mean_absolute_difference_in_changes_between_members_as_percent_of_their_mean_size": 3.1}, "rev-vdW-DF2 against r²SCAN+rVV10": {"on_each_member's_sign": {"agree": 3, "disagree": 0}, "on_each_pair's_order": {"agree": 3, "disagree": 0}, "mean_difference": -0.177, "mean_absolute_difference_as_percent_of_the_mean_size": 14.0, "mean_absolute_difference_in_changes_between_members_as_percent_of_their_mean_size": 16.1}, "RPBE against r²SCAN+rVV10": {"on_each_member's_sign": {"agree": 2, "disagree": 0, "too_close_to_tell": 1}, "on_each_pair's_order": {"agree": 3, "disagree": 0}, "mean_difference": -0.627, "mean_absolute_difference_as_percent_of_the_mean_size": 49.7, "mean_absolute_difference_in_changes_between_members_as_percent_of_their_mean_size": 39.1}}}]}